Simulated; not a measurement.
{"formula": "CaLuAuTe3", "space_group": "P2_1/m", "property": "orbital make-up of the electronic states", "method": {"name": "r²SCAN+rVV10, with Löwdin's projections of the states", "program": "our DFT code", "known_error": "In our tests on 61 crystals, our DFT code and VASP agreed within 0.05 eV on a centre and 1 point on a share nine times in ten, but another choice of orbitals often changes a share by 10 to 60% of itself, and typically moves a centre by 0.1 eV, or by 0.3 for an early metal's d and 0.7 for a metal's p."}, "notes": ["Our DFT code projects the states on free atoms' orbitals, made orthogonal by Löwdin's method, and our own script averages over energy, so counts and shares are approximate.", "A shell's centre is the mean energy of the middle 80% of its filled states, over all its element's atoms, and its marks are the means around their 10% and 90% points. Its count includes its share of the bonds, so a formally empty shell has one too.", "Energies are from the valence-band top, and states are counted down to −12 eV, or −17 for Lu 5d, Te 5s and Te 5p. A shell may have gaps between its marks, so its centre is a mean and needn't be a level. Weight in a distant band can pull a mark far out, and the centre too.", "The shares of the highest filled and the lowest empty state are means over any states that are degenerate with them. Those within 0.3 eV can differ, since a flatter band nearby can outweigh that state.", "The rest of the states lies in shells that aren't named, such as most elements' outer s, or in no orbital, as between the atoms. Most metals' empty p shells aren't projected on, so their neighbours' counts and shares take in part of that weight.", "The empty d shell of Ca is projected on for the shares, and not for the counts.", "The d shells of Ca and Lu are wide enough to take in part of the neighbours' states, so their weight in the filled states can be too high.", "r²SCAN puts Lu's filled 4f levels too high, so their centre is too shallow.", "These states are calculated without spin–orbit coupling, which would split Au 5d, Lu 4f and Te 5p.", "The remaining notes are on the crystal's structure and ground state.", "Without spin–orbit coupling, a narrow gap in r²SCAN+rVV10 of a compound of Sb, Te, Hg or Tl can be too wide as well as too narrow."], "structure": {"cell": {"a": 8.249, "b": 4.216, "c": 10.079, "beta": 103.34}, "sites": [["Ca", "2e", 0.2105, 0.25, 0.2812], ["Lu", "2e", 0.681, 0.25, 0.1735], ["Au", "2e", 0.0921, 0.25, 0.5865], ["Te", "2e", 0.0704, 0.25, 0.855], ["Te", "2e", 0.5855, 0.25, 0.8589], ["Te", "2e", 0.7071, 0.25, 0.4741]], "relaxed_in": "r²SCAN+rVV10", "starting_structure": "a calculated one from the Open Quantum Materials Database"}, "values": {"filled_shells": {"Lu 5d": {"electrons_per_atom": 2.1, "centre_eV": null, "lower_mark_eV": null, "upper_mark_eV": -1.5}, "Lu 4f": {"electrons_per_atom": 14.0, "centre_eV": -5.52, "lower_mark_eV": -5.6, "upper_mark_eV": -5.5}, "Au 5d": {"electrons_per_atom": 9.8, "centre_eV": -4.5, "lower_mark_eV": -5.6, "upper_mark_eV": -2.4}, "Te 5s": {"electrons_per_atom": 1.8, "centre_eV": -11.42, "lower_mark_eV": -12.0, "upper_mark_eV": -8.7}, "Te 5p": {"electrons_per_atom": 4.8, "centre_eV": -2.84, "lower_mark_eV": -5.1, "upper_mark_eV": -1.2}}, "shares_within_0.3_eV_of_the_valence_band_top_percent": {"Te 5p": 72, "Au 5d": 17, "Ca 3d": 5, "Lu 5d": 4, "the rest": 2}, "shares_within_0.3_eV_of_the_conduction_band_bottom_percent": {"Te 5p": 24, "Lu 5d": 22, "Ca 3d": 22, "Te 5s": 3, "Au 5d": 1, "the rest": 27}, "shares_of_the_highest_filled_state_percent": {"Te 5p": 77, "Au 5d": 16, "Ca 3d": 3, "Lu 5d": 2, "the rest": 1}, "shares_of_the_lowest_empty_state_percent": {"Lu 5d": 30, "Ca 3d": 24, "Te 5p": 17, "Te 5s": 2, "Au 5d": 1, "the rest": 26}}, "ground_state": {"method": "r²SCAN+rVV10", "program": "our DFT code", "energy_above_hull_meV_per_atom": 34, "magnetic_order": "none"}, "notes_on_the_results": {"notes": ["Part of Lu 5d lies far down, among the s bands, which pull its lower mark down to −10.8 eV, and can pull its centre too, which comes out at −3.69 eV, so neither is given as a value."]}, "run_times": {"this_property": ["Our DFT code, r²SCAN+rVV10 single point with density of states, 2 runs (12 atoms, 84 k-points, 546-point k-mesh for the density of states): 67 to 71 s each on 16 vCPUs (Intel Xeon).", "Of these, the runs added for the analysis of the shells (methods run: r²SCAN+rVV10) used 19 vCPU-minutes.", "Of these, the runs added for the analysis of the band edges (methods run: r²SCAN+rVV10) used 18 vCPU-minutes.", "A calculation may also rest on runs that weren't added for it."]}}